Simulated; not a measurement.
{"formula": "Pa2PBr2", "space_group": "C2/m", "property": "band gap", "method": {"name": "HSE06, without phonons or spin–orbit coupling", "program": "dft", "known_error": "In our tests HSE06 left no gap in two magnets that are measured to have one of about 1 eV or more."}, "notes": ["The calculation keeps the crystal's symmetry, so it could miss a gap that needs orbitals or charges to order, or atoms to pair.", "The remaining notes are on the crystal's structure and ground state.", "Few compounds of Pa have been made, so a missing competing phase is likelier than usual.", "A partly filled 5f shell has several states in r²SCAN, and a calculation can end in one that is up to 0.1 eV per atom above the lowest, with another gap and another ranking of the magnetic orders. In our tests, r²SCAN's volumes for metals with moments on uranium, plutonium or americium ran from 6% too small to 15% too large. An order of the 5f electrons can distort a crystal far more here than it really does: in our tests it strained a cubic one by 3.5%.", "The ground state's moments on protactinium are the spins alone, without the orbital moments that spin–orbit coupling brings. The real moments on protactinium, and their order, may be quite different, and in many such metals they vanish.", "DFT can miss strong correlation in the 5f bands of protactinium, so the real states at the Fermi level may be quite different.", "Without a U, r²SCAN+rVV10 can turn an insulating oxide or halide with moments into a metal.", "r²SCAN+rVV10 can give a metal moments that are too large, or that the real one lacks, and can choose the wrong order."], "caution": "Some of these results are doubtful; see the notes after them.", "values": {"band_gap_eV": 0.0, "sizes_of_the_largest_moments_within_atomic_spheres_μB": {"Pa": 0.86}}, "structure": {"cell": {"a": 7.104, "b": 3.835, "c": 10.26, "beta": 105.43}, "sites": [["Pa", "4i", 0.3815, 0, 0.149], ["P", "2a", 0, 0, 0], ["Br", "4i", 0.2199, 0, 0.6552]], "relaxed_in": "r²SCAN+rVV10", "starting_structure": "a calculated one from the Alexandria database"}, "ground_state": {"method": "r²SCAN+rVV10", "program": "dft", "energy_above_hull_meV_per_atom": 20, "band_gap_eV": 0.0, "band_gap_with_spin_orbit_eV": 0.0, "magnetic_order": "antiferromagnetic"}, "notes_on_the_results": {"notes": ["HSE06's state is the lower of two that were found with the d or f orbitals filled differently, by 15 meV per atom.", "The remaining notes are on the crystal's structure and ground state.", "The crystal's relaxation began in space group R-3m with 5 atoms in the primitive cell, and didn't keep that symmetry.", "Against the structure on which the magnetic orders were first compared, the lowest one's relaxation strains the crystal by up to 4.1%."]}, "run_times": {"this_property": ["HSE06 single point with band energies (10 atoms, 70 k-points, bands at 13 k-points, spin-polarised): 56 min on 16 vCPUs (Intel Xeon).", "HSE06 single point with band energies (10 atoms, 70 k-points, bands at 13 k-points, spin-polarised): 25 min on 32 vCPUs (Intel Xeon).", "PBEsol+U single point, 3 runs (10 atoms, 12 k-points, spin-polarised): 17 s to 1.8 min each on 4 vCPUs (Intel Xeon), summing to 2.4 min.", "PBEsol+U search for the lowest filling of the orbitals (10 atoms, 12 k-points, spin-polarised, light settings): 3.8 min on 4 vCPUs (Intel Xeon).", "Together these used 29 vCPU-hours."]}}